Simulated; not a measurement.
{"film": "amorphous In–Ga–Zn oxide (In:Ga:Zn = 1:1:2)", "defect": "one added F", "series": "Added F atoms in amorphous In–Ga–Zn oxide (In:Ga:Zn = 1:1:2), from site to site", "method": "Plane-wave PAW DFT in our DFT code, at the one k-point (¼, ¼, ¼) and at the film's own fixed lattice. r²SCAN found the structures, with the middle of a smooth cutoff at 330 eV in the searches and then at 540 eV. HSE06, DD-PBE0 and HISS are single points at those structures, at 510 eV. DD-PBE0 has 1/ε∞ = 0.28 of exact exchange, by the film's calculated ε∞, and HISS is a double range-separated hybrid. An even number of electrons was relaxed without spin, and then tested for a lower magnetic state in r²SCAN, but not in the hybrids. \"HSE06, relaxed\" is no single point, but has each structure converged again in HSE06. At each charge DFT relaxed starting structures about the site. Where a first round of those gave a form of the wanted sort, with an even number of electrons, a learned potential proposed more. The lowest form of that sort was taken, which needn't be the lowest in the cell. Where hops were searched, it then settled, step by step, into any lower minimum that it reaches with its charge kept, either over less than 0.2 eV or, if that minimum is no hop away, by a way no higher than its lowest hop. The film wasn't annealed about it. Only the ion F⁻ was searched, between the film's atoms or in the place of an O that it pushes out. The first starts lay within about 3.5 Å of the chosen O, and were followed wherever they relaxed to. A formation energy has the Fermi level at the same method's conduction edge, counts F from ½F₂ at rest, and has Kumagai and Oba's correction for a charge's images. The edges are from a 2×2×2 mesh through Γ. Electrons that spread over more than a quarter of the atoms are the band's, and give no value. Atoms' charges and spins, lengths and harmonic wavenumbers are r²SCAN's, the last with all but the defect's own atoms held. A free energy adds the ideal gases, those atoms' modes and an O₂'s spin states, less the chosen O's three modes for each O of the film that those atoms include or replace, and no other change in the film's vibrations or edges. To see whether the glass itself had relaxed, each of r²SCAN's forms was undone and relaxed, which can miss a gain. A form one hop away wasn't, and may include one. It's the end of a hop that was recorded, and others may end lower. In, Ga and Zn count as bonded to O, F or N within 2.65, 2.35 and 2.5 Å, and to Cl within 0.35 more. Two anions are bonded within 2.1 Å, or 2.3 with Cl. A metal's count of O leaves out an added O₂. Its bond to O is broken or made if it passes that length by 0.15 Å on both sides. Coordinates are in Å from the middle of the defect's anions, or from the O that has most of a lone hole, as are a form's distances to the chosen site and to other forms. The film's change leaves out any atom that is added or taken out, with its bonds.", "film's_making": "The film is modelled by 8 cubic, periodic and stoichiometric cells of 162 atoms, with no surface and no hydrogen of their own. A learned potential cooled each from a melt, at 30 K/ps from 1,900 to 700 K, at no pressure. Most compositions were cooled more slowly, but those like this one then tend to crystallise. r²SCAN relaxed the cells to zero pressure, though a cube keeps a shear stress of about 1 GPa, and aged them: it put a vacancy (neutral, and +2) or a proton at each O, or a hydride beside each metal atom, relaxed, undid that and relaxed again, and kept any form that was over 0.04 eV lower with no O–O or metal–metal bond. A wider search can still find lower ones. A sputtered or ALD film isn't made so, and its structure may differ.", "known_errors": "At 30 sites of ten such defects in three compositions, r²SCAN's search was repeated with up to twice the starts and other random shakes. Of their 55 forms, 51 kept their energy within 0.05 eV. The other four differed by 0.3 to 0.5 eV (20 to 35% of r²SCAN's mean gap), two each way, so a search can miss a lower form. In cells four times as large, relaxed again in r²SCAN at the lower cutoff and with no new search, 55 formation energies moved by 0.13 eV, and 39 levels by 0.12 (root mean squares; both about 9% of that gap). Those of charged added O, of two holes and of two trapped electrons moved by up to 0.5. At the same structures, 16 r²SCAN levels differed in VASP by 0.04 eV, and 47 formation energies by 0.08 (root mean squares; 3 and 6% of that gap).", "lab_check": "No energy or level of this defect in an amorphous film was compared with a measurement, so those and their trends with composition are unchecked. In crystals, the enthalpies of making ZnF₂ and GaF₃ from their metals' oxides and F₂, with O₂ given off, were compared with measured ones, at 298 K and with r²SCAN's harmonic modes. HSE06's were 2.5% off (0.05 eV for each F; a root mean square), within our bar of 0.2 eV, r²SCAN's and DD-PBE0's 3%, and HISS's 6%. HSE06's gap of amorphous InGaZnO₄ is 21% under measured ones, and DD-PBE0's and HISS's are 8 to 9% over.", "cell": {"atoms": "In18 Ga18 Zn36 O90", "side_Å": 12.81, "film's_density_g/cm³": 5.67}, "site": "cell 1, site 132, an O that was chosen at random, apart from its cell's others", "cell's_gap_eV": {"r²SCAN": 1.35, "HSE06": 2.51, "DD-PBE0": 3.5, "HISS": 3.42, "HSE06, relaxed": 2.56}, "calculated_static_permittivity_in_the_correction": 11.5, "charges": [{"charge": "−1", "starting_structures": "45", "it_is": "a fluoride ion", "its_anions": [{"atom": "F", "its_metals_(and_how_many_O_each_has)": "Ga at 2.05 Å (4 O), In at 2.15 Å (5 O)", "Bader_charge_e": -0.8}], "from_the_chosen_site_Å": 2.21, "film's_change": {"furthest_move": "O by 0.71 Å", "move_over_0.5_Å": "2 O and 3 Zn", "bonds_broken": "1 Ga–O and 1 Zn–O", "bonds_made": "3 Zn–O"}, "atoms_within_3.5_Å_xyz": "F 0.00 0.00 0.00; Ga -1.18 0.55 -1.58; In -0.72 -1.27 1.57; O -1.61 1.98 -0.50; O 0.08 -2.64 0.16; O 0.38 0.74 -2.58; O -1.74 -1.19 -1.76; O -1.27 0.58 2.38; Zn 2.19 0.86 -1.63; O 2.13 -1.11 -1.66; Ga -0.52 -2.57 -1.61; Zn 0.07 3.04 -0.47; O 1.93 2.38 -0.42; O -2.96 -0.96 0.95; In -2.82 1.29 1.09; O 0.95 -0.90 3.16", "its_own_atoms'_wavenumbers_cm⁻¹": [379, 262, 230], "formation_energy_eV": {"r²SCAN": -2.79, "HSE06": -2.76, "DD-PBE0": -3.2, "HISS": -3.25, "HSE06, relaxed": -2.79}, "of_which_the_images'_correction_in_r²SCAN_eV": 0.11, "to_add_for_a_free_energy_eV": {"against": "1 bar of F₂", "100 °C": 0.33}}], "note_on_the_runs": "A run of rough relaxations has up to four, with the time of all and the steps of the longest.", "run_times": ["rough r²SCAN relaxations of a search, in our DFT code, 13 runs (162 to 163 atoms): 65 to 4,212 s each on 4 vCPUs (AMD EPYC, Intel Xeon).", "relaxations with a learned potential, and not DFT (163 atoms): 7 s on one shared H100.", "r²SCAN relaxation and single point, in our DFT code, 2 runs (162 to 163 atoms): 289 to 347 s each on 8 vCPUs (Intel Xeon).", "single points in HSE06, DD-PBE0, HISS, with the search for lower states, in our DFT code (163 atoms): 54 s on one H100.", "HSE06 relaxation and single point, in our DFT code (163 atoms): 23 s on one H100.", "r²SCAN force constants by finite differences, in our DFT code, 2 runs (162 to 163 atoms): 224 to 236 s each on 8 vCPUs (AMD EPYC).", "the molecule F₂ in each method, with its modes, in our DFT code (2 atoms): 385 s on 8 vCPUs (Intel Xeon).", "rough r²SCAN relaxations of a search, in our DFT code (162 atoms): 8 s on one H200.", "r²SCAN relaxation and single point, in our DFT code (162 atoms): 14 s on one H200.", "single points in HSE06, DD-PBE0, HISS, with the search for lower states, in our DFT code (162 atoms): 40 s on one H200.", "HSE06 relaxation and single point, in our DFT code (162 atoms): 21 s on one H200.", "single points in r²SCAN, HSE06, DD-PBE0, HISS, with the search for lower states, in our DFT code (162 atoms): 114 s on one H200.", "single points in HSE06, with the search for lower states, in our DFT code (162 atoms): 39 s on one H200."]}